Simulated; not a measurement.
{"formula": "TmPt3", "space_group": "Pm-3m", "property": "relaxed structure and ground state", "method": {"name": "HSEsol", "program": "our DFT code", "in_general": "The crystal is relaxed with density functional theory in our DFT code, a plane-wave PAW code, using HSEsol, a hybrid of PBEsol with a quarter of exact exchange at short range, with spin. DFT starts from a learned potential's guess (PET-MAD or PET-OMat) where that lies near the starting structure, and from the starting structure too where the guess goes far. A few collinear magnetic orders are tried wherever a moment survives, and the relaxation keeps the starting symmetry unless such an order lowers it. All this is at 0 K, for perfectly ordered crystals, without zero-point energy, spin–orbit coupling, a Hubbard U or long-range dispersion forces. Here r²SCAN relaxes each crystal first and searches its magnetic orders. HSEsol then relaxes it again on a coarser k-mesh, and its energy is corrected to the usual mesh by the change that r²SCAN shows between the two. In HSE06, where we tested it, that leaves an error of about 2 meV per atom in an insulator, and up to 20 in a metal. Where both functionals give a crystal no moments and a gap of over 0.15 eV, and r²SCAN shows that the coarser mesh displaces its structure, that is corrected in the same way.", "caveats": ["Holding 4f in the core can leave false steps in formation energy against La and Lu, which keep it in the valence. We haven't measured them in HSEsol. A frozen 4f shell overstates the lanthanides' contraction. In our r²SCAN tests against measured cells, insulators' volumes were typically 2% too large with Pr or Nd and 1 to 2% too small with Dy to Tm, against 0.5% too large with Y, La or Lu.", "HSEsol keeps HSE06's screening length, which HSE06's authors chose partly by its agreement with 13 solids' measured band gaps.", "Our PAW files hold the 4f electrons of Tm in the core, as those of a trivalent ion, so its 4f moments and levels are left out unless a method treats that shell by name."]}, "notes": ["Tm is calculated as trivalent, with its 4f electrons held in the core, so their moment and levels are left out. Its PAW file is pslibrary's, regenerated by Quantum ESPRESSO 7.5's atomic code with an added f projector that was set by agreement with VASP.", "Holding 4f in the core can leave false steps in formation energy against La and Lu, which keep it in the valence. We haven't measured them in HSEsol. A frozen 4f shell overstates the lanthanides' contraction. In our r²SCAN tests against measured cells, insulators' volumes were typically 2% too large with Pr or Nd and 1 to 2% too small with Dy to Tm, against 0.5% too large with Y, La or Lu.", "HSEsol began from r²SCAN's result, and ran on a coarser k-mesh. Its energy is corrected to the usual mesh by the change that r²SCAN shows between the two, which in a metal leaves it uncertain by 5 to 20 meV per atom."], "structure": {"cell": {"a": 4.011}, "sites": [["Tm", "1a", 0, 0, 0], ["Pt", "3c", 0, 0.5, 0.5]], "relaxed_in": "HSEsol", "starting_structure": "a measured one from the Crystallography Open Database", "before_relaxation": {"space_group": "Pm-3m", "cell": {"a": 4.04}, "sites": [["Tm", "1a", 0, 0, 0], ["Pt", "3c", 0, 0.5, 0.5]]}}, "values": {"volume_Å3_per_atom": 16.14, "density_g_per_cm3": 19.4, "formation_energy_eV_per_atom": -1.223, "band_gap_eV": 0.0, "magnetic_order_without_4f_moments": "ferromagnetic", "net_spin_moment_without_4f_moments_μB_per_formula_unit": 0.24, "largest_atomic_spin_moment_without_4f_moments_μB": 0.09}, "measured": ["Measured at an unlisted temperature: a = 4.040 Å (Erdmann and Keller, Journal of Solid State Chemistry 7, 40, 1973; COD 1523571). The relaxed volume is 2.1% smaller."], "notes_on_the_results": {"notes": ["Relaxed TmPt₃: space group Pm-3m, 4 atoms in the primitive cell, 16.14 Å³ per atom, 19.40 g/cm³", "Neighbours: Tm has 12 Pt at 2.84 Å [cuboctahedron]. Pt has 4 Tm at 2.84 Å and 8 Pt at 2.84 Å [cuboctahedron].", "Formation energy: −1.223 eV per atom, from hcp Tm (space group P6_3/mmc, with weak ferromagnetic 5d moments in HSEsol) and fcc Pt (space group Fm-3m, ferromagnetic in the lowest state that our search found in HSEsol, unlike the real metal).", "Magnetism: ferromagnetic, with a net moment of 0.24 μB per formula unit (μ₀M = 0.044 T). The moments within atomic spheres, whose radii are about 0.4 of each atom's shortest bond and so grow with it, are Pt 0.09 μB. Tm's 4f moment is left out, since its 4f electrons are held in the core. r²SCAN gives smaller moments or none. These came from a start with parallel high spins in HSEsol. Opposed spins of that size weren't tried, so they may lie lower.", "r²SCAN had relaxed the crystal to 16.68 Å³ per atom.", "Band gap (HSEsol): none, so it is a metal."]}, "run_times": {"this_calculation": ["Our DFT code, r²SCAN single point, 10 runs (4 atoms): from 3 s (500 k-points) to 9 s (3,456 k-points, spin-polarised) on 4 vCPUs (AMD EPYC), summing to 52 s.", "Our DFT code, r²SCAN relaxation, 2 runs (4 atoms, 5 steps): 14 s (9×9×9 k-mesh) and 16 s (3,456 k-points) on 4 vCPUs (AMD EPYC).", "Our DFT code, HSEsol single point, 3 runs (4 atoms, 500 k-points): from 30 s to 2.6 min (spin-polarised) on 16 vCPUs, summing to 4.5 min.", "Our DFT code, HSEsol relaxation, 2 runs (4 atoms, 500 k-points, 5 steps): 2.6 min and 4.9 min (spin-polarised) on 16 vCPUs.", "Together these used 3.3 vCPU-hours."]}}